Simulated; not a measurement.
{"formula": "Zr5N6", "space_group": "C2/m", "property": "vacancy", "of": {"defect": "Zr vacancy", "site": ["Zr", "2a", 0, 0, 0], "charge": 0}, "method": {"name": "r²SCAN supercell, relaxed in a fixed cell", "program": "dft", "known_error": "In 25 pure metals the vacancy's energy was 0.3 eV from the measured one on average and up to 1.1 eV off; no alloy or metallic compound was checked, and of magnetic compounds only two oxides, whose O vacancies were 0.3 and 0.9 eV too high."}, "notes": ["It is in a supercell of 66 atoms that repeats every 9.7 Å.", "In the compound the chemical potential of Zr is at most its element's, and wherever it is lower, the vacancy costs less by as much.", "An element's sites are numbered in the order in which the structure lists them."], "structure": {"cell": {"a": 5.59, "b": 9.662, "c": 5.563, "beta": 109.37}, "sites": [["Zr", "2a", 0, 0, 0], ["Zr", "4g", 0, 0.34, 0], ["Zr", "4h", 0, 0.167, 0.5], ["N", "4i", 0.2356, 0, 0.7567], ["N", "8j", 0.2366, 0.175, 0.2395]], "relaxed_in": "r²SCAN", "starting_structure": "a calculated one from the Alexandria database"}, "values": {"formation_energy_with_its_atom_put_in_its_element_eV": 4.2, "the_same_with_no_atom_moved_eV": 6.66, "element_as": "ω-Zr (space group P6/mmm, lower in r²SCAN than its usual form)", "change_of_net_moment_muB": 0.0}, "ground_state": {"method": "r²SCAN", "program": "dft", "energy_above_hull_meV_per_atom": 28, "magnetic_order": "none"}, "notes_on_the_results": {"notes": ["Of the sites that DFT relaxed, the cheapest is Zr1. The energy with no atom moved is rough, since it adds the gain by relaxing as found on the relaxation's coarser k-points.", "Relaxing moves the nearest atoms: 6 N by up to 0.21 Å outwards.", "The final run's finer k-points lowered the vacancy's energy by 0.14 eV, which is included. A learned potential (PET-OMat) gave DFT its first guesses, and found no other low minimum by pushing the atoms around this vacancy. Also relaxed: Zr2, 0.15 eV higher (its largest move is N's 0.21 Å); Zr3, 0.21 eV higher (its largest move is N's 0.18 Å). Part of that comparison is only on the relaxation's coarser k-points."]}, "run_times": {"this_property": ["The learned potential PET-OMat, relaxations of a supercell with a vacancy (65 atoms, 3 defect positions): 44 s on 16 vCPUs (Intel Xeon).", "r²SCAN relaxation in a fixed cell, 3 runs (3×3×3 k-mesh, 5 steps): from 4 s (66 atoms) to 5 s (65 atoms) on one H100 GPU, summing to 15 s.", "r²SCAN relaxation in a fixed cell (65 atoms, 3×3×3 k-mesh, 5 steps): 26 s on 16 vCPUs (AMD EPYC).", "r²SCAN single point, 11 runs: from 12 s (11 atoms, 162 k-points) to 3.9 min (65 atoms, 3×3×3 k-mesh, spin-polarised) on 4 vCPUs, summing to 22 min.", "r²SCAN single point (65 atoms, 180 k-points): 78 s on 16 vCPUs (Intel Xeon).", "r²SCAN single point (65 atoms, 180 k-points): 7 s on one H100 GPU.", "Together these used 2.1 vCPU-hours and 22 s of an H100.", "Its runs, timed or not, include those on the perfect crystal, but not any shared ones behind its element's energy."]}}